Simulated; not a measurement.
{"step": "Al(CH3)3Cl* + Cu* → Al(CH3)2Cl* + Cu(CH3)*", "face": "η₂-CuAl(001)", "about": "Part of a network of reactions for the thermal atomic layer deposition of CuAl on itself. The slab was cut from the crystal at rev-vdW-DF2's lattice (a = 12.064, b = 4.085, c = 6.914 Å), and is 11.3 Å thick, with its lowest 70% of atoms held and Al and Cu outermost. That cell is monoclinic, with β = 124.9°. In rev-vdW-DF2 it had the lowest surface energy of 43 endings of 6 low-index faces that aren't polar, each in its smallest cell, at chemical potentials midway between those of the film's equilibria with its two neighbouring solids. In rev-vdW-DF2's tests of this slab with Cl, CO and an adatom, a finer k-mesh than the energies' moved an energy of adsorption by up to 0.02 eV (1.6%), a wider cell (where the site was the same) by 0.01 eV (1.1%), and more held layers by 0.05 eV (3.6%), where the percentages are of those energies' mean size. The film is taken to be this form of the crystal, though it may grow in another, or be amorphous.", "method": "Plane-wave PAW DFT in our DFT code. rev-vdW-DF2 made the structures and vibrations, from starts that learned potentials proposed, and r²SCAN+rVV10, optB88-vdW and RPBE are single points on those structures. optB88-vdW is close kin to rev-vdW-DF2, so their agreement shows little, and RPBE has no dispersion, so it binds large fragments too weakly. A star marks what is adsorbed. Each fragment is alone in its cell on a clean face, where a film that grows is crowded and rough. Energies are electronic, with no zero-point energy unless they say so. The slab is Al60Cu55, with its lowest 80 atoms held, in a cell of 1.23 nm² by 30 Å, with a dipole correction. Its k-mesh is 2×2 shifted for structures and 3×3 shifted for energies, which are extrapolated from a Gaussian smearing of 0.2 eV. Each energy had a search for lower electronic states. rev-vdW-DF2's also tested for a magnet, and the other methods have spin only where it found one. Wavenumbers are with the slab held still, so by the reduced mass the stretch of a bond to one of its atoms is too low, by up to about half where that atom is much the lighter. Reactants and products are each at their lowest found, and apart, from runs that aren't among those timed here. For a metal complex that any cycle doses, a whole silane, H2, O2, O3 and N2O, that is only among the forms in which it lands from the gas. Atoms count as bonded within 1.22 times the sum of their covalent radii plus 0.1 Å, and hollows of different stacking aren't told apart.", "search": "The learned potential PET-MAD began 18 scans and 40 guesses with the bonds half made, and refined the lowest, which it also tried at 24 other places. Another learned potential climbed from 32 copies of the lowest tops. DFT tried 3 of the lowest paths, and a lower one may exist. Moves between sites and conformers are taken to be faster than the step. One calculator jumped between all these structures, which is the likely cause of any warning on its trajectory's energy.", "known_errors": ["Against 15 barriers of small molecules on Ru, Rh, Ir and NiAl, derived from measurements (three are those of functionals that match molecular beams, one of them RPBE), the mean absolute error was 0.41 eV (46% of the mean size) in rev-vdW-DF2, 0.50 (55%) in r²SCAN+rVV10, 0.35 (39%) in optB88-vdW and 0.16 (18%) in RPBE. On average rev-vdW-DF2 put the 7 from the gas 0.56 eV (77%) too low, the 5 splittings on the surface 0.29 eV (31%) too low and the 3 recombinations 0.28 eV (22%) too high. In rev-vdW-DF2, 29 differences between them of over 0.2 eV (0.87 on average) were 58% off, and 86% had the right sign. So rev-vdW-DF2 missed our pass mark (0.2 eV and 25%, with differences under 50% off and 85% right in sign). RPBE met it. Trends between faces are barely tested. No measured case had a halogen, a precursor or a large ligand, or was on Mo or a silicide.", "In all 26 whole reactions that were checked against tabulated enthalpies (of metal halides, carbonyls and RuO₄), all four methods put the way from the gaseous precursor to the film too far uphill, by a mean 1.6 to 1.9 eV a molecule (47% to 57% of the mean size). Their spread doesn't show this error, and how it's shared among the steps is unknown.", "A random 162 steps were searched again on PET-MAD alone, about three times as hard and from another seed. In rev-vdW-DF2 its top was over 0.1 eV lower (about 14% of a typical barrier) in 24, and that much higher in 11. Only 10 of the lower ones were converged saddles that lead to the products, and those were at most 0.5 eV lower.", "As a test of the program alone, VASP made r²SCAN+rVV10 single points on the same structures for 1099 steps of smaller fragments without spin. Its barriers differed from our DFT code's by a mean 0.004 eV (0.6% of their mean size), and by at most 0.03."], "outcome": "The top is a saddle that was converged on DFT's forces, with a negative curvature along its mode. DFT relaxations from its two sides gave the structures before and after it. Those could stop at 0.05 eV/Å, so either may be a shelf and no true minimum.", "top_above_the_reactants_eV": {"rev-vdW-DF2": 0.63, "r²SCAN+rVV10": 0.59, "optB88-vdW": 0.69, "RPBE": 0.58, "range": "0.11 eV, 18% of their mean size (0.10 eV without RPBE)"}, "reaction_energy_eV": {"rev-vdW-DF2": -0.8, "r²SCAN+rVV10": -1.06, "optB88-vdW": -0.68, "RPBE": -0.66, "range": "0.40 eV, 50% of their mean size (0.38 eV without RPBE)", "signs": "agree"}, "rates": {"about": "By transition-state theory, at kT/h over the highest in free energy of the top and the two sides, with no tunnelling, diffusion or count of equivalent paths. Where two fragments meet, a constant is per site, and is to be multiplied by both coverages. The adsorbate's atoms vibrate harmonically on a rigid slab, with imaginary modes and those under 50 cm⁻¹ raised to that, which understates the entropy of what is loosely bound.", "°C": [200, 300, 400], "forward": {"rev-vdW-DF2_zero_point_change_to_the_top_eV": -0.04, "rev-vdW-DF2_prefactor_over_the_top_at_300_°C_per_s": "5.3e+13", "log10_rate_constant_per_s": {"rev-vdW-DF2": [7.5, 8.6, 9.4], "r²SCAN+rVV10": [7.8, 8.9, 9.7], "optB88-vdW": [6.8, 8.1, 8.9], "RPBE": [8.0, 9.0, 9.7], "range": [1.2, 0.9, 0.8], "range_without_RPBE": [1.0, 0.8, 0.8]}}, "backward": {"rev-vdW-DF2_zero_point_change_to_the_top_eV": -0.01, "rev-vdW-DF2_prefactor_over_the_top_at_300_°C_per_s": "2.7e+14", "log10_rate_constant_per_s": {"rev-vdW-DF2": [-0.7, 2.0, 3.9], "r²SCAN+rVV10": [-3.1, 0.0, 2.2], "optB88-vdW": [0.0, 2.5, 4.3], "RPBE": [1.4, 3.7, 5.3], "range": [4.5, 3.7, 3.1], "range_without_RPBE": [3.1, 2.5, 2.1]}}}, "in_rev-vdW-DF2": {"apart": {"Al(CH3)3Cl*": "C to 1 Al; Cl to 1 Al", "Cu*": "Cu to 3 Al and 2 Cu", "Al(CH3)2Cl*": "Al to 2 Al and 1 Cu; C to 1 Al; Cl to 1 Al", "Cu(CH3)*": "Cu to 3 Al and 2 Cu; C to 1 Al"}, "along_the_path": {"before": {"eV_against_the_top_on_the_structures_mesh": -0.34, "parting_Al1–C2_Å": 2.04, "forming_C2–Cu15_Å": 2.65, "bonded": "Cl to 1 Al; Cu to 3 Al and 2 Cu"}, "top": {"eV_against_the_top_on_the_structures_mesh": 0.0, "parting_Al1–C2_Å": 3.2, "forming_C2–Cu15_Å": 1.98, "bonded": "Cl to 1 Al; Cu to 3 Al and 2 Cu"}, "after": {"eV_against_the_top_on_the_structures_mesh": -1.26, "parting_Al1–C2_Å": 5.84, "forming_C2–Cu15_Å": 2.1, "bonded": "Al to 1 Al and 1 Cu; C to 1 Al; Cl to 1 Al; Cu to 3 Al and 2 Cu"}}, "at_the_top": {"bonds_to_the_slab_Å": {"Cl14–Al(s)": [2.55], "Cu15–Al(s)": [2.5, 2.5, 2.54], "Cu15–Cu(s)": [2.52, 2.61]}, "own_bonds_Å": {"Al1–C6": 1.95, "Al1–C10": 1.94, "Al1–Cl14": 2.24, "C2–Cu15": 1.98}, "bader_charge_e": -0.88, "bader_charges_e": {"Al1": 2.22, "C2": -0.28, "C6": -0.74, "C10": -0.75, "Cl14": -0.89, "Cu15": -0.39}, "work_function_eV": {"clean": 4.09, "with_it": 3.71}, "d_band_centre_of_the_bonded_atoms_when_clean_eV": -3.59, "largest_move_of_a_slab_atom_Å": 0.25, "wavenumbers_cm-1": "68i 25 31 43 51 65 73 99 101 111 120 125 141 149 158 173 179 339 478 555 588 598 641 665 685 714 716 1073 1183 1186 1353 1382 1391 1392 1394 1402 2796 2928 2937 2947 2998 2999 3006 3018 3024", "structure_Å": "Al1 0.00 0.00 3.61; C2 2.92 -0.84 2.61; H3 3.68 -0.11 2.92; H4 2.04 -0.25 2.28; H5 2.66 -1.47 3.49; C6 0.92 1.41 4.58; H7 1.34 2.16 3.89; H8 1.75 1.01 5.19; H9 0.22 1.93 5.25; C10 -0.27 -1.90 3.89; H11 0.45 -2.32 4.61; H12 -1.29 -2.08 4.27; H13 -0.18 -2.47 2.95; Cl14 -1.70 0.94 2.49; Cu15 3.32 -2.16 1.20; Al(s) -2.32 0.16 0.14; Cu(s) 3.31 -2.35 -1.31; Al(s) 4.51 -0.28 0.03; Cu(s) 2.22 -4.20 0.00; Al(s) 4.71 -3.99 0.13; Al(s) 1.14 -1.95 -0.01"}}, "run_times": ["a search for a fragment's poses with the learned potential PET-MAD (129 atoms): 1,496 s on 16 vCPUs (Intel Xeon).", "a search for a step's saddles with the learned potential PET-MAD (130 atoms): 3,950 s on 16 vCPUs (AMD EPYC).", "rev-vdW-DF2 search for a saddle and its ends in our DFT code, with the learned potential PET-MAD choosing the steps, 3 runs (130 atoms): 2,348 to 6,321 s each on 16 vCPUs (AMD EPYC, Intel Xeon).", "rev-vdW-DF2 relaxation of a slab in our DFT code (115 atoms): 109 s on 16 vCPUs (Intel Xeon).", "rev-vdW-DF2 single point on a slab in our DFT code, with a search for lower electronic states, 3 runs (115 to 130 atoms): 36 to 534 s each on 16 vCPUs (AMD EPYC).", "r²SCAN+rVV10 single point on a slab in our DFT code, with a search for lower electronic states, 2 runs (115 to 130 atoms): 228 to 258 s each on 16 vCPUs (AMD EPYC).", "optB88-vdW single point on a slab in our DFT code, with a search for lower electronic states, 2 runs (115 to 130 atoms): 135 to 142 s each on 16 vCPUs (Intel Xeon).", "RPBE single point on a slab in our DFT code, with a search for lower electronic states, 2 runs (115 to 130 atoms): 85 to 125 s each on 16 vCPUs (AMD EPYC, Intel Xeon).", "searches for saddles and their ends with a learned potential, and not DFT (130 atoms): 22 s on one shared H100.", "rev-vdW-DF2 relaxation of a held top in our DFT code, with the learned potential PET-MAD choosing the steps (130 atoms): 99 s on 16 vCPUs (AMD EPYC).", "rev-vdW-DF2 force constants of an adsorbate by finite differences in our DFT code, 3 runs (130 atoms): 718 to 827 s each on 16 vCPUs (AMD EPYC)."]}